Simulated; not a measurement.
{"formula": "CaLaAgF6", "space_group": "P3", "property": "second-order optical susceptibility", "method": {"name": "r²SCAN perturbation theory to third order, for the electrons at low frequency with the ions held", "program": "The DFT code, with our own scripts for the figures over directions", "known_error": "In our tests on 17 crystals with gaps over 1.5 eV in r²SCAN, a main entry was typically 15% from the one measured with infrared light and at worst 3 times it, in NaNO₂, and small entries were far rougher."}, "notes": ["The response has local fields but no excitons, and keeps r²SCAN's own gap, which is about 4.0 eV on its k-mesh, though a mesh can miss the band edges.", "d is half of χ⁽²⁾, in Voigt's notation with x along a and z along c. Symmetry, and Kleinman's at low frequency, gives the entries that aren't listed, and all change sign in the inverted crystal.", "A powder's d is Kurtz and Perry's root mean square over orientations, which ignores phase matching. The largest d is a size, without its sign.", "Miller's ratio is the powder's d over the cube of the mean linear susceptibility.", "The remaining notes are on the crystal's structure and ground state.", "r²SCAN puts Cu's and Ag's filled d levels too high, so such a compound's gap is typically 1 to 2 eV too narrow, and can close."], "caution": "Some of these results are doubtful; see the notes after them.", "structure": {"cell": {"a": 6.218, "c": 3.694}, "sites": [["Ag", "1a", 0, 0, 0], ["Ca", "1b", "1/3", "2/3", 0.398], ["La", "1c", "2/3", "1/3", 0.8902], ["F", "3d", 0.0885, 0.6808, 0.8964], ["F", "3d", 0.3902, 0.0828, 0.3924]], "relaxed_in": "r²SCAN", "starting_structure": "a calculated one, made by putting other elements into a structure from the Materials Project or the Crystallography Open Database and relaxing it with the learned potential PET-OMat"}, "values": {"powder_d_pm_per_V": 0.44, "largest_d_with_pump_and_harmonic_polarised_alike_pm_per_V": 0.62, "light_polarised_for_that_d": "at θ = 84° from z and φ = −50° from x", "d_pm_per_V": {"d11": -0.53, "d33": -0.31, "d22": 0.29, "d31": 0.07}, "refractive_indices_for_light_polarised": {"across c": 1.638, "along c": 1.647}, "miller_ratio_pm_per_V": 0.09}, "ground_state": {"method": "r²SCAN", "program": "dft", "energy_above_hull_meV_per_atom": 15, "magnetic_order": "none"}, "notes_on_the_results": {"notes": ["A polar vibration, at 17 cm⁻¹, is too near zero to tell whether the crystal would distort."]}, "run_times": {"this_property": ["r²SCAN DFPT Raman tensors and χ⁽²⁾ with their ground state (9 atoms, 45 k-points, further k-points of its own for the field's response): 47 s on 16 vCPUs (AMD EPYC)."]}}